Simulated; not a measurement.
{"formula": "SrHo2CuO5", "space_group": "Pnma", "property": "refractive index and optical absorption", "method": {"name": "r²SCAN by independent particles, moved to HSE06's gap, without excitons, local fields, phonons or spin–orbit coupling", "program": "our DFT code", "known_error": "We have no test on magnets or with 4f electrons held in the core, and in our tests on 54 other crystals with direct gaps over 1.2 eV, it missed the refractive index measured below the gap by 3% on average."}, "notes": ["The onsets share the error of HSE06's gap. In our tests on nine magnetic oxides of copper, HSE06's gap was always wider than the measured one, by 1.4 eV on average.", "The remaining notes are on the crystal's structure and ground state.", "Ho is calculated as trivalent, with its 4f electrons held in the core, so their moment and levels are left out. Its PAW file is pslibrary's, regenerated with an added f projector that was set by agreement with VASP.", "r²SCAN can choose the wrong magnetic order, or give one to a crystal that really has none."], "caution": "Some of these results are doubtful; see the notes after them.", "values": {"refractive_index_at_long_wavelengths": 1.97, "electronic_permittivity": 3.86, "refractive_index_at_589_nm": 2.01, "refractive_index_at_589_nm_by_polarisation": {"along a": 2.05, "along b": 2.03, "along c": 1.94}, "birefringence_at_long_wavelengths": 0.088, "birefringence_at_589_nm": 0.112, "abbe_number": 28, "onset_of_direct_absorption_at_1_per_μm_eV": 3.86, "onset_above_band_gap_eV": 0.01, "onset_of_direct_absorption_at_10_per_μm_eV": 3.9, "direct_absorption_at_589_nm_per_μm": 0, "efficiency_of_an_ideal_solar_cell_0.5_μm_thick_by_direct_absorption_percent": 0.1}, "structure": {"cell": {"a": 11.938, "b": 5.574, "c": 7.05}, "sites": [["Sr", "4c", 0.0888, 0.25, 0.0789], ["Ho", "4c", 0.2126, 0.25, 0.615], ["Ho", "4c", 0.4264, 0.25, 0.8955], ["Cu", "4c", 0.3377, 0.25, 0.2816], ["O", "4c", 0.4045, 0.25, 0.5746], ["O", "8d", 0.0665, 0.5075, 0.6665], ["O", "8d", 0.2245, 0.0056, 0.351]], "relaxed_in": "r²SCAN", "starting_structure": "a measured one from the Crystallography Open Database"}, "ground_state": {"method": "r²SCAN", "program": "our DFT code", "energy_above_hull_meV_per_atom": 28, "magnetic_order_without_4f_moments": "antiferromagnetic"}, "notes_on_the_results": {"notes": ["Every transition is moved up by 2.21 eV, which makes the least direct gap 3.86 eV, as in HSE06. That is also its band gap, to within 0.02 eV.", "The transition across r²SCAN's least direct gap is forbidden or nearly so: its Kane energy 2|p|²/m is under 0.01 eV. No transition at that point up to 3.0 eV higher has a mean Kane energy of 1 eV. But absorption is strong just above that gap, so the transition across the least direct gap doesn't describe the edge.", "The polarisations' onsets lie close together: their spread, from where one reaches 1 per μm to where all do, is 0.08 eV.", "Up to 11 eV, the mean ε₂, smoothed by 0.1 eV, has peaks of 2.9 at 4.0 eV and 0.85 at 5.3 eV.", "The shift exceeds the gap that it corrects, so the strength of the absorption near the edge is uncertain. Where that absorption is strong, the index is uncertain too, even at long wavelengths. In a magnet one shift for all transitions is crude, and those within an ion's own shell, which colour many such crystals, are missing. The 4f electrons of Ho are held in the core, so every transition from or to them is missing, and the real crystal can absorb light below these onsets.", "The order of its spins splits polarisations that the given structure makes alike, so the spread of the onsets is unsure, and the birefringence may owe something to that order.", "The remaining notes are on the crystal's structure and ground state.", "Without a U, the gap in r²SCAN of a compound with moments on an open d shell can be several times too narrow."]}, "run_times": {"this_property": ["Our DFT code, HSE06 single point with band energies (72 atoms, 4 k-points, bands at 6 k-points, spin-polarised): 23 min on 32 vCPUs (AMD EPYC).", "Our DFT code, r²SCAN single point with independent-particle optics (72 atoms, 48 k-points, 24-point k-mesh for the optics, 649 bands, k·p interpolation between the k-points, spin-polarised): 8.1 min on 16 vCPUs (AMD EPYC).", "Our DFT code, r²SCAN single point with independent-particle optics (72 atoms, 48 k-points, 1 k-point for the optics, 219 empty bands, spin-polarised): 7.5 min on 16 vCPUs (AMD EPYC).", "Together these used 16 vCPU-hours."]}}